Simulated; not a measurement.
{"fragment": "Ir(CH2CHCH)(CO)3", "formula": "IrC6H4O3", "face": "IrAl(110)", "about": "Part of a network of reactions for the thermal atomic layer deposition of IrAl on itself. The slab was cut from the crystal at rev-vdW-DF2's lattice (a = 3.006 Å), and is 6.5 Å thick, with its lowest 50% of atoms held and Al and Ir outermost. In rev-vdW-DF2 it had the lowest surface energy, by only 1 to 3%, of 8 endings of 5 low-index faces that aren't polar, each in its smallest cell, at chemical potentials midway between those of the film's equilibria with its two neighbouring solids. In rev-vdW-DF2's tests of this slab with Cl, CO and an adatom, a finer k-mesh than the energies' moved an energy of adsorption by up to 0.04 eV (2.2%), a wider cell (where the site was the same) by 0.02 eV (1.0%), and more held layers by 0.08 eV (4.1%), where the percentages are of those energies' mean size.", "method": "Plane-wave PAW DFT. rev-vdW-DF2 made the structures and vibrations, from starts that learned potentials proposed, and r²SCAN+rVV10, optB88-vdW and RPBE are single points on those structures. optB88-vdW is close kin to rev-vdW-DF2, so their agreement shows little, and RPBE has no dispersion, so it binds large fragments too weakly. A star marks what is adsorbed. Each fragment is alone in its cell on a clean face, where a film that grows is crowded and rough. Energies are electronic, with no zero-point energy unless they say so. The slab is Al56Ir56, with its lowest 56 atoms held, in a cell of 1.79 nm² by 25 Å, with a dipole correction. Its k-mesh is 2×2 shifted for structures and 2×2 shifted for energies, which are extrapolated from a Gaussian smearing of 0.2 eV. Each energy had a search for lower electronic states. rev-vdW-DF2's also tested for a magnet, and the other methods have spin only where it found one. Free molecules and solids were relaxed in rev-vdW-DF2 too, in cells and meshes of their own, and each method has one cutoff for them and the slab. Atoms count as bonded within 1.22 times the sum of their covalent radii plus 0.1 Å, and hollows of different stacking aren't told apart. Wavenumbers are with the slab held still, so by the reduced mass the stretch of a bond to one of its atoms is too low, by up to about half where that atom is much the lighter.", "search": "The learned potential PET-MAD relaxed 112 starts, which were made by docking it at random sites. It then tried 96 changes to the lowest. Another learned potential relaxed 144 more starts. DFT relaxed 3 of the proposed structures.", "known_errors": ["Against 9 binding energies of H, O and small molecules on Ru, Rh and Ir, derived from measurements, the mean absolute error was 0.33 eV (29% of the mean size) in rev-vdW-DF2, 0.49 (43%) in r²SCAN+rVV10, 0.33 (29%) in optB88-vdW and 0.29 (25%) in RPBE. In rev-vdW-DF2, all of them were too strong. RPBE's error is mostly that of NH₃ and two alkanes, which it binds too weakly or not at all. In rev-vdW-DF2, 7 differences between them of over 0.2 eV (0.61 on average) were 25% off, and 100% had the right sign. So rev-vdW-DF2 missed our pass mark (0.2 eV and 25%, with differences under 50% off and 85% right in sign). Trends between faces are barely tested. No measured case had a halogen, a precursor or a large ligand, or was on Mo or a compound.", "In all 26 whole reactions that were checked against tabulated enthalpies (of metal halides, carbonyls and RuO₄), all four methods put the way from the gaseous precursor to the film too far uphill, by a mean 1.6 to 1.9 eV a molecule (47% to 57% of the mean size). Their spread doesn't show this error, and how it's shared among the steps is unknown.", "A random 75 early fragments were searched again, about three times as hard and from another seed. In rev-vdW-DF2 that found a state over 0.1 eV lower (3% of a mean formation energy) in 6 of them, by at most 0.8 eV. The larger ones among them had had about 50 to 65 starts on PET-MAD, where later ones have 112."], "first_starts_that_became_something_else_on_PET-MAD": {"Ir(CH2CHCH)(CO)2* + CO*": 46, "Ir(CHCHCH2CO)(CO)2*": 2, "Ir(CH2CHCH)(OCCO)(CO)*": 1}, "formation_energy_eV": {"reaction": "Ir(solid) + 6 CH4(g) + 3 H2O(g) → Ir(CH2CHCH)(CO)3* + 13 H2(g)", "rev-vdW-DF2": 6.8, "r²SCAN+rVV10": 7.61, "optB88-vdW": 6.64, "RPBE": 8.85, "range": "2.21 eV, 30% of their mean size (0.97 eV without RPBE)", "signs": "agree"}, "in_rev-vdW-DF2": {"bonded": "Ir to 1 Al and 2 Ir; C to 1 Al and 1 Ir; C to 1 Ir (×4)", "bonds_to_the_slab_Å": {"Ir1–Al(s)": [2.47], "Ir1–Ir(s)": [2.79, 2.89], "C2–Ir(s)": [2.31], "C2–Al(s)": [2.31], "C4–Ir(s)": [2.29], "C6–Ir(s)": [2.19], "C9–Ir(s)": [2.05], "C13–Ir(s)": [2.16]}, "own_bonds_Å": {"Ir1–C2": 2.29, "C2–C4": 1.43, "C4–C6": 1.49, "Ir1–C9": 2.05, "C9–O10": 1.19, "Ir1–C11": 1.88, "C11–O12": 1.16, "Ir1–C13": 1.99, "C13–O14": 1.19}, "bader_charge_e": -1.31, "bader_charges_e": {"Ir1": 0.12, "C2": -0.5, "C4": -0.08, "C6": -0.13, "C9": 0.81, "O10": -1.1, "C11": 0.95, "O12": -1.1, "C13": 0.74, "O14": -1.12}, "work_function_eV": {"clean": 5.18, "with_it": 5.44}, "d_band_centre_of_the_bonded_atoms_when_clean_eV": -1.7, "largest_move_of_a_slab_atom_Å": 0.2, "wavenumbers_cm-1": "49 56 60 64 78 87 131 151 176 188 229 307 338 373 379 402 420 436 461 470 498 506 516 542 559 703 831 911 963 1035 1056 1134 1211 1344 1408 1743 1780 2000 2957 2958 3003 3015", "poses_and_their_eV_above_it_on_the_structures_mesh": [["Ir to 1 Al and 2 Ir; C to 1 Al and 1 Ir; C to 1 Ir (×4)", 0.0], ["Ir to 1 Al and 2 Ir; C to 1 Al and 1 Ir; C to 1 Ir (×3)", 0.3], ["Ir to 2 Al and 1 Ir; C to 1 Al and 1 Ir (×2); C to 1 Ir (×2)", 0.35]], "structure_Å": "Ir1 0.00 0.00 2.03; C2 2.08 -0.90 1.74; H3 2.79 -0.20 2.20; C4 2.39 -2.27 2.00; H5 3.28 -2.50 2.60; C6 1.32 -3.31 1.95; H7 1.66 -4.26 2.38; H8 0.41 -2.98 2.48; C9 0.83 1.87 1.98; O10 1.20 2.59 2.85; C11 0.16 -0.51 3.83; O12 0.28 -0.89 4.92; C13 -1.93 0.47 2.02; O14 -2.87 0.75 2.69; Al(s) 0.73 -0.91 -0.14; Ir(s) 0.72 1.86 -0.06; Ir(s) -1.81 0.06 -0.09; Ir(s) 3.14 -1.80 -0.11; Ir(s) 0.75 -3.51 -0.15"}, "run_times": ["a search for a fragment's poses with the learned potential PET-MAD (126 atoms): 926 s on 16 vCPUs (AMD EPYC).", "relaxations with a learned potential, and not DFT (126 atoms): 63 s on one shared H100.", "rev-vdW-DF2 relaxation of a slab, 4 runs (112 to 126 atoms): 81 to 1,059 s each on 16 vCPUs (AMD EPYC, Intel Xeon).", "rev-vdW-DF2 single point on a slab, with a search for lower electronic states, 3 runs (112 to 126 atoms): 57 to 543 s each on 16 vCPUs (AMD EPYC).", "r²SCAN+rVV10 single point on a slab, with a search for lower electronic states, 2 runs (112 to 126 atoms): 245 to 298 s each on 16 vCPUs (AMD EPYC).", "optB88-vdW single point on a slab, with a search for lower electronic states, 2 runs (112 to 126 atoms): 54 to 75 s each on 16 vCPUs (AMD EPYC).", "RPBE single point on a slab, with a search for lower electronic states, 2 runs (112 to 126 atoms): 41 to 50 s each on 16 vCPUs (AMD EPYC).", "rev-vdW-DF2 force constants of an adsorbate by finite differences in the DFT code, 3 runs (126 atoms): 747 to 1,076 s each on 16 vCPUs (AMD EPYC)."]}